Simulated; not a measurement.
{"property": "formation energy and charge levels of a defect in a 2D semiconductor or insulator", "host": "monolayer WSe₂ (2H) under 4% biaxial tension", "formula": "WSe2", "defect": "Fe on a site of W", "symbol": "Fe_W", "series": ["Atoms on a site of W, in monolayer WSe₂ under 4% biaxial tension, with what is put in changing", "Fe_W in monolayer WSe₂, with the biaxial strain changing"], "method": "Plane-wave PAW DFT in our DFT code, on a free-standing monolayer that repeats only in its plane, with no symmetry and no vibrations. r²SCAN+rVV10 made 71 rough relaxations in a cell of 48 sites at one k-point, from different sites, remade bonds, random moves and net spins, and from the lowest neutral shapes among 120 relaxations in a learned potential. The search had no starts from the learned potential PET-MAD. In 3,051 other cases its starts gave a neutral form over 0.1 eV (4% of a typical gap) below the other first starts' in 1.0%, and such a form of another defect in 2.4%. That test covered only neutral states. r²SCAN+rVV10 relaxed the lowest few at each charge in the main cell of 108 sites at Γ, and HSE06, which has no dispersion here, relaxed the lowest few of those, and each charge's shape at the next. r²SCAN+rVV10 also tried HSE06's lowest. rev-vdW-DF2 relaxed only r²SCAN+rVV10's lowest, or failing that HSE06's. Each of these three functionals has its own lattice, which is strained and held. Forces were brought under 0.025 eV/Å. The charges from −2 to +2 were tried. The screened hybrid is a single point on HSE06's structure. It is r²SCAN with a share of exact exchange that follows the sheet's calculated screening, from 6% at short range to 100% at long range. Spin–orbit coupling is only in the values that name it, which are single points with any moment along the normal. Each listed charge's lowest state in the main cell was tested by our DFT code's search for lower electronic states. A charged cell is corrected to a lone defect by our own form of the dielectric-slab correction (after Komsa and others, Phys. Rev. X 4, 031044), with r²SCAN+rVV10's static polarisabilities and the far atoms' potentials.", "lab_check_and_known_error": "This kind missed its lab check for levels, sites and ionisation energies, and passed it for the type of doping. The levels were measured by tunnelling in Mo and W dichalcogenides on substrates, while these sheets are free, and are themselves uncertain by 0.1 to 0.35 eV. With spin–orbit shifts added, HSE06's one-electron levels missed 21 measured depths by 0.30 eV on average (14% of the gap, against a mark of 10%), mostly by being shallower, and ordered 87% of clearly different pairs rightly. Its charge transition levels missed 12 by 0.29 eV (15%), the screened hybrid's by 0.27 (14%), and both ordered only 55% rightly. HSE06 had the measured type of doping in 24 of 26 cases, and the site, shape or spin in 10 of 14, some of them measured on thicker crystals, and two hosts' ionisation energies missed by 3% on average. Before doubtful measurements were set aside those were 25 of 29, 10 of 15 and, for three hosts, 6%. No formation energy was checked against a measurement. In r²SCAN+rVV10, and mostly in Mo and W dichalcogenides, a cell about twice as large moved formation energies and levels by 0.02 eV on average (under 1% of the mean energy or gap), though a shallow carrier's can move by 0.2. In that functional VASP repeated 49 formation energies to 0.02 eV on average (0.7% of their mean size), and 99 levels to under 0.01 eV (0.3% of the gap). In 59 cases from across this kind, a search with three times the starts found an HSE06 state that was over 0.1 eV lower (4% of a typical gap) at 10 of 195 charges, by up to 0.85 eV, though at none in a Mo or W dichalcogenide.", "definitions": "A defect counts as named while its guests stay near their sites and no other atom leaves its own by most of a bond. Other defects of the same atoms, such as swaps, weren't searched in full. Charge transition levels are thermodynamic, between the lowest shapes and spins found at each charge, and include the weakly screened energy of charging a sheet in vacuum. Of the band gaps, only the screened hybrid's and G₀W₀'s have that energy too, so a level just beyond another method's edge (a negative depth) can be inside a free sheet's gap. The screened hybrid's depths can be a few tenths of an eV too large, as its gap is mostly wider than G₀W₀'s and lacks spin–orbit coupling. A substrate or a dielectric would narrow the gap, and make donors and acceptors shallower. A carrier spreads over the cell if its mean weight on the outer half of the atoms is over 60% of that on all. A charge that is only such a carrier isn't counted, and a method that doesn't hold a charge has no value for its levels. A defect that is positive at mid-gap acts as a donor, and one that is negative as an acceptor, while a neutral one may still be a deep trap. There two charges are given where a level lies within 0.1 eV, and a neutral defect's spread carrier counts as given up. The screening length is 2π times the in-plane polarisability. One-electron levels are Kohn–Sham eigenvalues above that method's valence band, aligned by the far atoms with no charge correction. They're among the ten bands on either side of the last filled one, less those that spread over the cell. Without spin or spin–orbit coupling each holds two electrons. HSE06's solid reservoirs have r²SCAN+rVV10's cells, which are scaled to its own minimum unless they hold layers, chains or molecules. In a limit that is rich in one of the host's elements, the monolayer sets the other's, and no further compound is considered. A method in which the monolayer is unstable against its elements has no such limits. Heights count from the bent sheet, and nearest atoms are in Å from the defect's middle, with z along the normal. Moments are Hirshfeld's. A small v is a vacancy.", "notes": ["The functionals differ over magnetic metals, and HSE06 suits them least, so formation energies from metallic Fe are less sure, though the levels don't rest on that. In HSE06, r²SCAN+rVV10 and rev-vdW-DF2 that metal has 2.9, 2.6 and 2.1 μB, and a cohesion of 3.3, 4.9 and 5.0 eV an atom.", "Fe_W(+1) is counted, in r²SCAN+rVV10 and the runs that start from it, with a net spin of 1 μB.", "Fe_W(+1) has another spin within 0.05 eV in HSE06, so its spin is undecided.", "Fe_W(+1) has opposed moments in HSE06, which favours them, so it may be a broken-symmetry stand-in for the true spin state. Its largest moment is 3.6 μB there, and 2.8 in r²SCAN+rVV10.", "Fe_W(+1) ended with other moments in rev-vdW-DF2 than it started with.", "Fe_W(0) has opposed moments in HSE06, which favours them, so it may be a broken-symmetry stand-in for the true spin state. Its largest moment is 3.6 μB there, and 3.4 in r²SCAN+rVV10.", "Fe_W(0) ended with other moments in rev-vdW-DF2 than it started with.", "Fe_W(-1) has opposed moments in HSE06, which favours them, so it may be a broken-symmetry stand-in for the true spin state. Its largest moment is 3.6 μB there, and 3.4 in r²SCAN+rVV10.", "At the charge +2, HSE06 didn't hold a further hole at the defect.", "In HSE06 the level to the charge -2 lies well inside the conduction band, and isn't listed.", "In the screened hybrid the charge +1 is stable over less than 0.15 eV, which is within the method's error."], "host_values": {"lattice_constants_Å": {"HSE06": [3.419], "r²SCAN+rVV10": [3.431], "rev-vdW-DF2": [3.437]}, "bonds_in_HSE06_Å": {"W–Se": [2.55]}, "band_gap_eV": {"HSE06": 1.49, "screened hybrid": 1.95, "r²SCAN+rVV10": 1.12, "rev-vdW-DF2": 1.09, "r²SCAN+rVV10 with spin–orbit coupling": 0.96}, "valence_band_from_the_vacuum_eV": {"HSE06": -5.59, "screened hybrid": -5.85, "r²SCAN+rVV10": -5.4, "rev-vdW-DF2": -5.42, "r²SCAN+rVV10 with spin–orbit coupling": -5.26}, "static_screening_length_in_r²SCAN+rVV10_Å": 47.7, "formation_energy_eV_per_formula_unit": {"HSE06": -1.8, "r²SCAN+rVV10": -1.48, "rev-vdW-DF2": -1.35}}, "formation_energy_when_neutral_eV": {"from bcc Fe and bcc W": {"HSE06": 2.11, "r²SCAN+rVV10": 2.23, "rev-vdW-DF2": 2.07}, "on the two limits": "They are lower bounds, since a guest's own compounds with the host's elements may form first, which can raise them by several eV.", "W-rich, with Fe from bcc Fe": {"HSE06": 2.11, "r²SCAN+rVV10": 2.23, "rev-vdW-DF2": 2.07}, "Se-rich, with Fe from bcc Fe": {"HSE06": 0.3, "r²SCAN+rVV10": 0.75, "rev-vdW-DF2": 0.72}}, "charge_with_the_Fermi_level_at_mid_gap": {"HSE06": "0", "screened hybrid": "0", "r²SCAN+rVV10": "0", "rev-vdW-DF2": "0"}, "charges_stable_within_the_gap": {"HSE06": [0, -1], "screened hybrid": [1, 0, -1]}, "charge_transition_levels": [{"transition": "(+1/0)", "caution": "Some of these results are doubtful; see the notes after them.", "from_the_vacuum_eV": {"HSE06": -5.73, "screened hybrid": -5.75, "r²SCAN+rVV10": -5.49, "rev-vdW-DF2": -5.52, "r²SCAN+rVV10 with spin–orbit coupling": -5.47}, "above_the_valence_band_eV": {"HSE06": -0.14, "screened hybrid": 0.1, "r²SCAN+rVV10": -0.09, "rev-vdW-DF2": -0.09, "r²SCAN+rVV10 with spin–orbit coupling": -0.21}, "below_the_conduction_band_eV": {"HSE06": 1.62, "screened hybrid": 1.85, "r²SCAN+rVV10": 1.21, "rev-vdW-DF2": 1.19, "r²SCAN+rVV10 with spin–orbit coupling": 1.17}, "notes_on_the_results": {"caution": ["At the charge +1, r²SCAN+rVV10 has another shape or spin than HSE06, and rev-vdW-DF2 starts from that."]}}, {"transition": "(0/-1)", "from_the_vacuum_eV": {"HSE06": -4.46, "screened hybrid": -4.48, "r²SCAN+rVV10": -4.49, "rev-vdW-DF2": -4.11, "r²SCAN+rVV10 with spin–orbit coupling": -4.48}, "above_the_valence_band_eV": {"HSE06": 1.13, "screened hybrid": 1.37, "r²SCAN+rVV10": 0.91, "rev-vdW-DF2": 1.32, "r²SCAN+rVV10 with spin–orbit coupling": 0.78}, "below_the_conduction_band_eV": {"HSE06": 0.36, "screened hybrid": 0.59, "r²SCAN+rVV10": 0.2, "rev-vdW-DF2": -0.22, "r²SCAN+rVV10 with spin–orbit coupling": 0.18}}], "agreement_of_the_methods": "HSE06, r²SCAN+rVV10 and rev-vdW-DF2 agree on the sign of the formation energy from the elements, and span 0.16 eV, or 7% of the largest. HSE06, screened hybrid, r²SCAN+rVV10 and rev-vdW-DF2 agree on its charge at mid-gap. From the vacuum, the 4 functionals' (+1/0) levels span 0.26 eV, or 17% of HSE06's gap. From the vacuum, the 4 functionals' (0/-1) levels span 0.38 eV, or 26% of HSE06's gap.", "states": [{"charge": 1, "method": "HSE06", "net_spin_μB": 3, "structure": "One Fe lies 0.06 Å sideways from a site of W, with 6 Se at 2.58 (×2) and 2.65 (×4) Å and 4 W at 3.45 (×2) and 3.51 (×2) Å.", "largest_moments_μB": ["Fe 3.65", "W -0.35", "W -0.35", "W -0.29", "W -0.29", "Se 0.11", "Se 0.11"], "Bader_charges_e": ["Fe +1.09"], "one_electron_levels_in_the_gap_eV": {"HSE06": ["0.73: up, empty, 67% on W, 31% on Se", "0.87: up, empty, 67% on W, 30% on Se", "1.12: up, empty, 71% on W, 25% on Se", "0.40: down, empty, 59% on W, 30% on Se, 11% on Fe", "1.31: down, empty, 83% on W, 16% on Se"], "r²SCAN+rVV10 with spin–orbit coupling": ["0.30 (×2): empty", "0.46: empty", "0.52: empty", "0.70: empty"]}, "charge_correction_eV": 0.65, "nearest_atoms": ["Fe 0.00 0.00 0.00", "Se 1.75 -1.01 1.61", "Se 1.75 -1.01 -1.61", "Se -0.05 2.11 1.60", "Se -0.05 2.11 -1.60", "Se -1.86 -1.01 1.60", "Se -1.86 -1.01 -1.60", "W 1.73 -2.99 0.00", "W 3.45 -0.01 0.00", "W 1.67 3.08 0.00", "W -1.84 -2.99 0.00", "W -1.75 3.12 0.00", "W -3.58 -0.04 0.00"], "next_states_found": [{"higher_by_eV": {"HSE06": 0.05}, "net_spin_μB": 1, "structure": "One Fe lies 0.05 Å sideways from a site of W, with 6 Se at 2.52 (×2) and 2.58 (×4) Å and 4 W at 3.44 (×2) and 3.52 (×2) Å. Its moments are opposed (a broken-symmetry state), so this isn't a true gap between multiplets."}, {"higher_by_eV": {"HSE06": 0.24}, "net_spin_μB": 3, "structure": "One Fe lies 0.19 Å sideways from a site of W, with 6 Se at 2.54 (×4) and 2.62 (×2) Å and 3 W at 3.32 and 3.42 (×2) Å. Its moments are opposed (a broken-symmetry state), so this isn't a true gap between multiplets."}]}, {"charge": 0, "method": "HSE06", "net_spin_μB": 2, "structure": "One Fe lies on a site of W, with 6 Se at 2.61 Å and 6 W at 3.50 Å.", "largest_moments_μB": ["Fe 3.61", "W -0.38", "W -0.38", "W -0.38", "W -0.38", "W -0.38", "W -0.38"], "Bader_charges_e": ["Fe +1.09"], "one_electron_levels_in_the_gap_eV": {"HSE06": ["1.09 (×2): up, empty, 66% on W, 31% on Se", "1.28: up, empty, 74% on W, 23% on Se", "0.04: down, filled, 59% on W, 32% on Se, 9% on Fe", "1.32: down, empty, 83% on W, 16% on Se"], "r²SCAN+rVV10 with spin–orbit coupling": ["0.03 (×2): filled", "0.47: empty", "0.63: empty", "0.71: empty"]}, "nearest_atoms": ["Fe 0.00 0.00 0.00", "Se 0.00 2.06 1.61", "Se 0.00 2.06 -1.61", "Se -1.78 -1.03 1.61", "Se 1.78 -1.03 1.61", "Se 1.78 -1.03 -1.61", "Se -1.78 -1.03 -1.61", "W 1.79 -3.01 0.00", "W 1.71 3.05 0.00", "W -1.79 -3.01 0.00", "W -1.71 3.05 0.00", "W 3.50 -0.04 0.00", "W -3.50 -0.04 0.00"], "next_states_found": [{"higher_by_eV": {"HSE06": 0.19}, "net_spin_μB": 4, "structure": "One Fe lies 0.13 Å sideways from a site of W, with 6 Se at 2.57 (×2) and 2.64 (×4) Å and 4 W at 3.40 (×2) and 3.49 (×2) Å. Its moments are opposed (a broken-symmetry state), so this isn't a true gap between multiplets."}, {"higher_by_eV": {"HSE06": 0.45}, "net_spin_μB": 6, "structure": "One Fe lies 0.14 Å sideways from a site of W, with 6 Se at 2.59 (×4) and 2.67 (×2) Å and 2 W at 3.37 Å."}]}, {"charge": -1, "method": "HSE06", "net_spin_μB": 3, "structure": "One Fe lies 0.05 Å sideways from a site of W, with 6 Se at 2.60 Å and 4 W at 3.48 Å.", "largest_moments_μB": ["Fe 3.64", "W -0.42", "W -0.42", "W -0.32", "W -0.32", "Se 0.09", "Se 0.09"], "Bader_charges_e": ["Fe +1.11"], "one_electron_levels_in_the_gap_eV": {"HSE06": ["0.02: up, filled, 85% on Se, 9% on Fe, 6% on W", "0.11: up, filled, 86% on Se, 8% on Fe, 6% on W", "0.51: up, filled, 66% on W, 31% on Se", "1.25: up, empty, 65% on W, 33% on Se", "1.30: up, empty, 73% on W, 24% on Se", "0.06 (×2): down, filled, 67% on W, 27% on Se, 6% on Fe", "0.33: down, filled, 56% on W, 28% on Se, 16% on Fe"], "r²SCAN+rVV10 with spin–orbit coupling": ["0.08: filled", "0.15: filled", "0.20 (×2): filled", "0.38: filled", "0.71: empty", "0.77: empty"]}, "charge_correction_eV": 0.71, "nearest_atoms": ["Fe 0.00 0.00 0.00", "Se 1.75 -1.07 1.60", "Se 1.75 -1.07 -1.60", "Se -1.76 -1.07 1.60", "Se -1.76 -1.08 -1.60", "Se 0.00 2.05 -1.61", "Se 0.00 2.05 1.61", "W -1.71 3.03 0.00", "W 1.71 3.03 0.00", "W 3.48 -0.11 0.00", "W -3.48 -0.11 0.00", "W 1.71 -3.09 0.00", "W -1.72 -3.09 0.00"], "next_states_found": [{"higher_by_eV": {"HSE06": 0.17}, "net_spin_μB": 5, "structure": "One Fe lies 0.10 Å sideways from a site of W, with 6 Se at 2.57 (×2) and 2.64 (×4) Å and 4 W at 3.40, 3.45, 3.47 and 3.51 Å. Its moments are opposed (a broken-symmetry state), so this isn't a true gap between multiplets."}]}], "lowest_neutral_shapes_of_the_search": [{"method": "r²SCAN+rVV10, roughly, in the small cell", "above_the_lowest_eV": 0.0, "net_spin_μB": 2, "structure": "One Fe lies on a site of W, with 6 Se at 2.60 Å and 6 W at 3.47 (×2) and 3.49 (×4) Å."}, {"method": "r²SCAN+rVV10, roughly, in the small cell", "above_the_lowest_eV": 0.45, "net_spin_μB": 0, "structure": "One Fe lies 0.25 Å sideways from a site of W, with 6 Se at 2.38 (×2) and 2.48 (×4) Å and 4 W at 3.25 (×2) and 3.45 (×2) Å."}], "run_times": ["r²SCAN+rVV10 single point in our DFT code (48 atoms): 34 s on 4 vCPUs (Intel Xeon).", "r²SCAN+rVV10 rough relaxations of the search, up to eight in turn, in our DFT code, 20 runs (48 atoms): 76 to 1,882 s each on 4 vCPUs (AMD EPYC 9755).", "relaxations with a learned potential, and not DFT (48 atoms): 2 s on one shared H100.", "r²SCAN+rVV10 single point in our DFT code, 6 runs (108 atoms): 101 to 270 s each on 16 vCPUs (AMD EPYC 9755, Intel Xeon, Intel Xeon 6975P-C).", "r²SCAN+rVV10 relaxation in our DFT code, 17 runs (108 atoms): 225 to 443 s each on 16 vCPUs (AMD EPYC 9755, Intel Xeon 6975P-C).", "HSE06 single point in our DFT code (108 atoms): 291 s on 16 vCPUs (AMD EPYC 9755).", "HSE06 relaxation in our DFT code, 21 runs (108 atoms): 14 to 62 s each on one H100.", "HSE06 search for a lower electronic state in our DFT code, 4 runs (108 atoms): 58 to 73 s each on one H100.", "r²SCAN+rVV10 search for a lower electronic state in our DFT code, 4 runs (108 atoms): 562 to 773 s each on 16 vCPUs (AMD EPYC 9755, Intel Xeon 6975P-C).", "screened hybrid single point in our DFT code (108 atoms): 39 s on one H100.", "screened hybrid single point with a search for a lower electronic state in our DFT code, 4 runs (108 atoms): 167 to 214 s each on one H100.", "rev-vdW-DF2 single point in our DFT code (108 atoms): 64 s on 16 vCPUs (Intel Xeon).", "rev-vdW-DF2 relaxation with a search for a lower electronic state in our DFT code, 4 runs (108 atoms): 338 to 742 s each on 16 vCPUs (AMD EPYC 9755).", "r²SCAN+rVV10 spin–orbit single point in our DFT code (108 atoms): 14 s on one H100.", "r²SCAN+rVV10 spin–orbit single point with a search for a lower electronic state in our DFT code, 4 runs (108 atoms): 52 to 82 s each on one H100."]}